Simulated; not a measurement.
{"formula": "YHfRh", "space_group": "C2/m", "property": "orbital make-up of the electronic states", "method": {"name": "r²SCAN, with Löwdin's projections of the states", "program": "our DFT code", "known_error": "In our tests on 61 crystals, our DFT code and VASP agreed within 0.05 eV on a centre and 1 point on a share nine times in ten, but another choice of orbitals often changes a share by 10 to 60% of itself, and typically moves a centre by 0.1 eV, or by 0.3 for an early metal's d and 0.7 for a metal's p."}, "notes": ["Our DFT code projects the states on free atoms' orbitals, made orthogonal by Löwdin's method, and our own script averages over energy, so counts and shares are approximate.", "A shell's centre is the mean energy of the middle 80% of its filled states, over all its element's atoms, and its marks are the means around their 10% and 90% points. Its count includes its share of the bonds, so a formally empty shell has one too.", "Energies are from the Fermi level, and states are counted down to −12 eV, or −17 for Y 4d and Hf 5d. A shell may have gaps between its marks, so its centre is a mean and needn't be a level. Weight in a distant band can pull a mark far out, and the centre too.", "Densities of states are of both spins, and are converged to about 5%, except beside narrow peaks and in dips. Those at the Fermi level are averaged over about 0.1 eV, so beside a steep edge they take in its tail.", "The rest of the states lies in shells that aren't named, such as most elements' outer s, or in no orbital, as between the atoms. Most metals' empty p shells aren't projected on, so their neighbours' counts and shares take in part of that weight.", "The d shell of Y is wide enough to take in part of the neighbours' states, so its weight in the filled states and at the Fermi level can be too high.", "These states are calculated without spin–orbit coupling, which would split Hf 5d."], "caution": "The crystal's structure or ground state is in some doubt; see the notes after the results.", "structure": {"cell": {"a": 11.536, "b": 3.761, "c": 7.565, "beta": 125.21}, "sites": [["Y", "4i", 0.0835, 0, 0.3565], ["Hf", "4i", 0.3293, 0, 0.9267], ["Rh", "4i", 0.3549, 0, 0.3008]], "relaxed_in": "r²SCAN", "starting_structure": "a calculated one from the Open Quantum Materials Database"}, "values": {"filled_shells": {"Y 4d": {"electrons_per_atom": 2.0, "centre_eV": -1.91, "lower_mark_eV": -3.9, "upper_mark_eV": -0.3}, "Hf 5d": {"electrons_per_atom": 2.9, "centre_eV": -2.14, "lower_mark_eV": -4.0, "upper_mark_eV": -0.4}, "Rh 4d": {"electrons_per_atom": 8.3, "centre_eV": -3.12, "lower_mark_eV": -4.0, "upper_mark_eV": -1.9}}, "states_at_the_fermi_level_per_eV_per_atom": 0.62, "mean_states_per_eV_per_atom_in_ranges_from_the_fermi_level": {"−1.5 to 0 eV": 0.67, "−0.3 to 0 eV": 0.7, "0 to 0.3 eV": 0.73, "0 to 1.5 eV": 1.0}, "shares_at_the_fermi_level_percent": {"Y 4d": 37, "Hf 5d": 37, "Rh 4d": 10, "the rest": 15}, "states_at_the_fermi_level_per_eV_per_atom_of_its_element": {"Y 4d": 0.7, "Hf 5d": 0.7, "Rh 4d": 0.19}}, "ground_state": {"method": "r²SCAN", "program": "our DFT code", "energy_above_hull_meV_per_atom": 49, "magnetic_order": "ferromagnetic", "kind_of_order_is_decided_in_this_method": false}, "notes_on_the_results": {"notes": ["Within 1.5 eV of the Fermi level the density of states, per eV and atom and averaged over about 0.1 eV, is highest (1.27) at +0.95 eV. Within 1.5 eV of the Fermi level it is lowest (0.41) at −1.40 eV.", "The remaining notes are on the crystal's structure and ground state.", "The crystal lies 49 meV per atom above another structure of this formula, one built by analogy with a form of TbRhSb, in space group Pnma.", "The magnetic order is undecided, since the lowest states are too close to rank with confidence. DFT often gives a metal weak moments that the real one lacks, so this one's may not be real."]}, "run_times": {"this_property": ["Our DFT code, r²SCAN single point with density of states, 2 runs (6 atoms, 11×11×11 k-mesh, 20×20×20 k-mesh for the density of states, spin-polarised): 3.3 to 4.4 min each on 16 vCPUs (AMD EPYC)."]}}